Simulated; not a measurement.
{"material": "amorphous SiO₂/largely crystalline HfO₂ with an oxide layer of W, at 3.6×10¹⁴ cations/cm²", "family": "thinner and thicker dipole layers between amorphous silica and largely crystalline hafnia", "design": {"dopant": "W", "codopant": null, "share": 50, "cations": 4}, "added_cations_1e14_per_cm2": {"W": 3.63}, "method": "Learned potentials made this structure. NEP89 quenched the two films, and PET-MAD relaxed them, and then, with every mass set to 25 u, melted the middle of the stack at 5000 K, held it at 3200 K for 4.5 ps, cooled it to 1400 K in 9 ps and then to 100 K, and relaxed it. r²SCAN at 500 eV (PAW, Γ point, dipole correction) then relaxed it for up to 12 steps, towards 0.12 eV/Å. Atoms tagged 0 stayed where the potentials put them, and those tagged 2 moved as one body. The undoped stacks' and crystalline oxides' values were calculated beforehand in the DFT code, with the same PAW files. A threshold shift is the vacuum step of a blank, which is the same stack with a layer of HfO₂, less this stack's. The blank's layer has as many cations as this one. What HSE06 adds to the blank is taken from a blank with eight. No cell was tested for whether bonds still join the silica to the hafnia.", "check_against_measurements": "At this dose the method failed its check. With La, Al and Y, mean shifts from the blank were 0.165 V off, where predicting no shift gives 0.166, though the three came out in the measured order. From the stack with no layer, which wasn't the check's zero, they were 0.05 V off. The measured values were interpolated or scaled from other doses, and the other elements and quantities are unchecked at this one. No measured shift was compared for W.", "limits": "There is no silicon channel, gate metal or fixed charge, and the layer was put at the interface by hand. The potentials have no explicit long-range electrostatics. PET-MAD's energies favour large dipoles more than r²SCAN's do, so it probably exaggerates differences between layers. The slab's free faces can set its gap. The melt's height is fixed by an assumed volume for each oxide, which the added thickness mostly repeats.", "note": "This is one small glass. Its step scatters from glass to glass by 0.6 to 1.2 V, depending on the layer, so only the mean of many is a prediction. A state's shares are as the DFT code divides it among the atoms, and another division would give other shares.", "zero_of_the_shifts": "The blank only adds HfO₂ to HfO₂, which should shift nothing, yet its vacuum step lies 0.21 ± 0.05 V from that of the stack with no layer, for an unknown cause. So the zero of these shifts is unsure by about that much, and those from the blank were mostly more negative than the measured ones. This layer's mean shift is negative from the blank and positive from the stack with no layer, so the calculation doesn't show which way it moves a threshold.", "threshold_shift_of_all_cells_V": {"mean": -0.189, "standard_error": 0.075, "cells": 126, "mean_from_the_stack_with_no_layer": 0.023}, "r2SCAN": {"vacuum_step_hafnia_less_silica_eV": -0.937, "slab_gap_eV": 3.482, "highest_filled_state_shares": {"Si": 0.0, "O": 0.95, "Hf": 0.05, "W": 0.0}, "lowest_empty_state_shares": {"Si": 0.0, "O": 0.4, "Hf": 0.03, "W": 0.57}, "threshold_shift_V": -0.87, "largest_force_left_eV_per_angstrom": 0.909, "dopants": {"W": {"effective_coordination_number": 4.01, "oxygen_bond_angstrom": 1.799, "share_of_its_oxygens_on_Si": 0.24, "share_of_its_oxygens_on_Hf": 0.53}}, "Si_O_Si_bridges": 46, "oxygens_on_one_Si": 4, "O_O_bonds": 0}, "structure_from_the_learned_potentials": {"cell_angstrom": [10.5, 10.5, 29.0], "elements": "Si O O Si O O Si O O O O O O O O O O O Si Si O Si O O O O Si Si O O Si O O Si Si O Si O Si Si O O O O Si Si O O O O O O O Si Si O O O Si Si Si O O Si O O O Si O O O Si O Hf Hf O Hf O O O Hf O O Hf O O O O O O Hf Hf Hf O O O O Hf O Hf Hf O O Hf Hf O O Hf O Hf Hf O Hf O Hf O Hf O O O O O Hf O O Hf O O O Hf O O O O O O O O O O O Hf O Hf O W O W O O O W O O O O O O O W", "tags": "1101100101110010011011110110010001000101000001111001001000110110100010101112221221122122211212112222111212211222211211112211221211212112212211121111111111111111", "positions_angstrom": [[3.961, 9.871, 11.716], [3.658, 6.856, 9.82], [6.627, 9.704, 5.588], [8.859, 0.864, 11.12], [7.9, 6.617, 12.292], [6.718, 4.893, 7.782], [4.509, 2.993, 8.495], [5.891, 2.924, 9.368], [7.6, 8.615, 7.88], [10.17, 0.277, 11.944], [5.367, 6.078, 11.635], [7.665, 1.277, 12.138], [5.556, 5.339, 5.445], [1.045, 4.351, 6.106], [4.139, 9.909, 10.098], [8.348, 3.036, 8.445], [1.243, 9.675, 5.719], [7.383, 4.981, 10.252], [1.12, 5.822, 11.244], [0.204, 8.68, 6.495], [4.001, 8.284, 12.074], [6.36, 1.065, 13.089], [2.531, 10.486, 12.222], [1.01, 6.88, 10.015], [4.457, 6.346, 7.564], [6.717, 0.156, 14.375], [3.92, 6.795, 11.414], [7.862, 9.688, 6.665], [9.864, 2.401, 6.408], [0.76, 4.294, 10.773], [4.021, 10.445, 8.605], [7.293, 3.114, 5.997], [2.915, 6.08, 5.472], [0.518, 2.85, 10.03], [3.371, 5.82, 8.627], [4.822, 3.277, 6.916], [7.117, 3.914, 9.026], [8.138, 10.272, 10.087], [1.555, 5.878, 6.361], [6.877, 6.328, 11.066], [3.652, 4.265, 9.044], [3.831, 10.454, 5.484], [1.917, 5.953, 7.942], [3.85, 1.557, 8.694], [6.113, 4.17, 6.443], [1.198, 0.242, 11.328], [6.817, 7.735, 10.205], [0.053, 6.37, 12.307], [5.147, 0.296, 12.329], [1.891, 1.73, 6.337], [5.171, 9.845, 7.623], [1.495, 1.671, 10.594], [8.015, 0.734, 7.153], [0.844, 2.901, 6.842], [9.244, 6.74, 13.148], [9.223, 9.119, 5.987], [2.683, 10.059, 7.769], [0.941, 3.118, 8.455], [0.352, 8.292, 9.594], [7.914, 8.723, 9.506], [2.395, 0.167, 6.282], [2.615, 5.933, 11.914], [1.356, 9.102, 15.151], [8.362, 2.306, 6.974], [1.149, 9.444, 10.375], [4.749, 7.971, 5.565], [0.517, 7.113, 6.104], [4.431, 6.442, 5.95], [9.305, 8.03, 9.96], [0.293, 8.938, 8.102], [9.536, 2.197, 10.412], [5.069, 9.499, 6.024], [7.185, 0.504, 17.08], [6.338, 1.872, 19.487], [9.071, 0.066, 18.066], [3.668, 8.985, 21.736], [4.785, 7.236, 22.025], [6.15, 0.234, 23.497], [2.374, 7.217, 19.733], [3.666, 5.49, 21.736], [4.783, 0.235, 22.022], [10.278, 3.812, 19.785], [5.021, 0.17, 19.877], [7.449, 8.979, 23.125], [3.668, 1.987, 21.734], [10.36, 7.216, 19.848], [8.918, 5.482, 21.736], [6.194, 1.979, 21.538], [8.593, 0.229, 23.547], [7.992, 5.512, 17.925], [9.052, 7.162, 18.338], [2.2, 8.984, 23.129], [3.849, 7.221, 18.308], [3.344, 3.737, 23.548], [9.768, 7.147, 16.268], [6.47, 8.323, 15.668], [8.593, 3.728, 23.546], [4.783, 3.738, 22.022], [8.598, 7.231, 23.553], [7.445, 1.979, 23.123], [3.762, 0.28, 18.123], [9.25, 5.596, 14.317], [5.054, 3.754, 19.877], [2.198, 1.986, 23.124], [9.085, 3.741, 18.008], [0.902, 3.736, 23.498], [8.92, 8.979, 21.736], [1.283, 8.996, 19.403], [6.37, 5.186, 14.676], [10.037, 7.231, 22.028], [10.033, 3.731, 22.023], [0.949, 8.974, 21.545], [7.448, 5.48, 23.125], [10.303, 0.088, 19.822], [6.523, 8.956, 19.471], [3.349, 7.238, 23.555], [1.143, 1.969, 19.358], [7.566, 7.149, 19.789], [0.011, 5.409, 17.776], [7.628, 0.3, 19.582], [6.196, 8.977, 21.541], [6.156, 7.231, 23.499], [3.836, 3.734, 18.128], [2.699, 5.532, 17.893], [6.152, 3.734, 23.497], [2.197, 5.486, 23.128], [2.74, 8.933, 17.914], [0.944, 1.979, 21.54], [7.56, 3.474, 19.335], [1.311, 5.439, 19.435], [6.196, 5.481, 21.54], [5.969, 2.514, 13.745], [0.946, 5.48, 21.543], [9.998, 1.898, 18.041], [8.0, 8.795, 18.015], [3.344, 0.237, 23.547], [8.917, 1.978, 21.733], [5.166, 5.552, 17.979], [0.906, 7.23, 23.504], [0.902, 0.236, 23.498], [2.307, 0.26, 19.632], [6.506, 5.393, 19.407], [5.059, 7.301, 19.905], [10.034, 0.23, 22.023], [9.479, 8.195, 13.903], [10.428, 5.344, 15.732], [9.448, 10.408, 15.88], [6.121, 9.971, 16.009], [5.272, 9.01, 17.891], [9.981, 3.659, 16.057], [5.034, 1.971, 18.025], [10.225, 8.855, 15.524], [2.329, 3.695, 19.632], [0.006, 9.003, 17.721], [1.498, 5.433, 15.108], [2.527, 1.99, 17.816], [4.469, 3.699, 16.083], [7.36, 3.275, 16.476], [4.404, 0.035, 16.066], [6.071, 3.63, 15.284]]}, "structure_after_r2SCAN": {"cell_angstrom": [10.5, 10.5, 29.0], "elements": "Si O O Si O O Si O O O O O O O O O O O Si Si O Si O O O O Si Si O O Si O O Si Si O Si O Si Si O O O O Si Si O O O O O O O Si Si O O O Si Si Si O O Si O O O Si O O O Si O Hf Hf O Hf O O O Hf O O Hf O O O O O O Hf Hf Hf O O O O Hf O Hf Hf O O Hf Hf O O Hf O Hf Hf O Hf O Hf O Hf O O O O O Hf O O Hf O O O Hf O O O O O O O O O O O Hf O Hf O W O W O O O W O O O O O O O W", "tags": "1101100101110010011011110110010001000101000001111001001000110110100010101112221221122122211212112222111212211222211211112211221211212112212211121111111111111111", "positions_angstrom": [[3.95, 9.752, 11.69], [3.603, 6.85, 9.825], [6.627, 9.704, 5.588], [8.885, 0.74, 11.113], [7.795, 6.336, 12.383], [6.718, 4.893, 7.782], [4.509, 2.993, 8.495], [5.89, 2.925, 9.357], [7.6, 8.615, 7.88], [10.199, 0.139, 11.901], [5.307, 5.974, 11.585], [7.712, 1.095, 12.175], [5.556, 5.339, 5.445], [1.045, 4.351, 6.106], [4.117, 9.852, 10.077], [8.348, 3.036, 8.445], [1.243, 9.675, 5.719], [7.394, 4.944, 10.247], [1.08, 5.658, 11.234], [0.204, 8.68, 6.495], [3.951, 8.179, 12.08], [6.399, 0.803, 13.076], [2.546, 10.413, 12.201], [0.935, 6.732, 10.02], [4.457, 6.346, 7.564], [6.759, -0.166, 14.329], [3.862, 6.703, 11.411], [7.862, 9.688, 6.665], [9.864, 2.401, 6.408], [0.803, 4.116, 10.786], [4.021, 10.445, 8.605], [7.293, 3.114, 5.997], [2.915, 6.08, 5.472], [0.527, 2.722, 10.003], [3.371, 5.82, 8.627], [4.822, 3.277, 6.916], [7.117, 3.914, 9.026], [8.139, 10.181, 10.082], [1.555, 5.878, 6.361], [6.837, 6.237, 11.091], [3.652, 4.265, 9.044], [3.831, 10.454, 5.484], [1.917, 5.953, 7.942], [3.85, 1.557, 8.694], [6.113, 4.17, 6.443], [1.22, 0.103, 11.283], [6.837, 7.665, 10.263], [-0.039, 6.05, 12.299], [5.202, 0.068, 12.297], [1.891, 1.73, 6.337], [5.171, 9.845, 7.623], [1.485, 1.495, 10.478], [8.015, 0.734, 7.153], [0.844, 2.901, 6.842], [9.151, 6.152, 13.211], [9.223, 9.119, 5.987], [2.683, 10.059, 7.769], [0.941, 3.118, 8.455], [0.351, 8.178, 9.571], [7.909, 8.644, 9.504], [2.395, 0.167, 6.282], [2.571, 5.828, 11.902], [1.3, 8.2, 15.344], [8.362, 2.306, 6.974], [1.203, 9.265, 10.388], [4.749, 7.971, 5.565], [0.517, 7.113, 6.104], [4.431, 6.442, 5.95], [9.297, 7.93, 9.9], [0.293, 8.938, 8.102], [9.537, 2.077, 10.394], [5.069, 9.499, 6.024], [7.066, -0.384, 17.264], [6.159, 0.711, 19.508], [8.893, -1.04, 18.237], [3.499, 7.791, 21.772], [4.617, 6.043, 22.061], [5.982, -0.96, 23.534], [2.212, 6.043, 19.782], [3.498, 4.296, 21.773], [4.614, -0.958, 22.058], [10.099, 2.678, 19.802], [4.85, -1.012, 19.895], [7.28, 7.785, 23.162], [3.499, 0.794, 21.771], [10.192, 6.034, 19.864], [8.75, 4.289, 21.773], [6.026, 0.786, 21.575], [8.424, -0.964, 23.584], [7.814, 4.38, 17.979], [8.858, 6.024, 18.376], [2.032, 7.79, 23.166], [3.681, 6.032, 18.352], [3.175, 2.543, 23.585], [9.627, 6.101, 16.31], [6.63, 7.798, 15.524], [8.424, 2.534, 23.583], [4.614, 2.544, 22.059], [8.429, 6.037, 23.59], [7.277, 0.785, 23.16], [3.614, -0.945, 18.16], [9.155, 4.792, 14.138], [4.887, 2.568, 19.918], [2.029, 0.792, 23.161], [8.909, 2.615, 18.001], [0.733, 2.542, 23.535], [8.751, 7.785, 21.772], [1.15, 7.818, 19.473], [6.019, 4.682, 15.3], [9.868, 6.037, 22.064], [9.864, 2.537, 22.06], [0.78, 7.78, 21.582], [7.279, 4.286, 23.162], [10.159, -1.053, 19.894], [6.324, 7.778, 19.488], [3.181, 6.044, 23.592], [0.981, 0.803, 19.395], [7.395, 5.998, 19.814], [-0.18, 4.256, 17.744], [7.445, -0.88, 19.702], [6.028, 7.783, 21.578], [5.987, 6.037, 23.535], [3.616, 2.53, 18.182], [2.502, 4.344, 17.946], [5.983, 2.54, 23.533], [2.029, 4.292, 23.165], [2.536, 7.749, 17.94], [0.776, 0.786, 21.577], [7.388, 2.297, 19.316], [1.108, 4.271, 19.451], [6.027, 4.287, 21.577], [5.921, 2.216, 13.72], [0.777, 4.286, 21.579], [9.842, 0.784, 18.078], [7.838, 7.694, 18.06], [3.175, -0.957, 23.584], [8.749, 0.784, 21.769], [4.998, 4.346, 18.008], [0.738, 6.036, 23.54], [0.733, -0.958, 23.534], [2.164, -0.919, 19.663], [6.32, 4.223, 19.447], [4.9, 6.058, 19.948], [9.865, -0.964, 22.06], [9.384, 7.463, 14.146], [10.156, 4.335, 15.672], [9.338, 9.45, 16.078], [6.172, 9.41, 15.834], [5.04, 7.778, 17.973], [9.583, 2.676, 15.949], [4.818, 0.806, 18.079], [10.185, 7.922, 15.781], [2.143, 2.516, 19.681], [-0.157, 7.892, 17.822], [1.257, 4.304, 15.123], [2.329, 0.793, 17.848], [4.153, 2.607, 16.117], [7.036, 2.302, 16.512], [4.414, -0.945, 16.078], [5.788, 2.982, 15.445]]}, "run_times": ["melt and quench of 2 cells with the learned potential PET-MAD, 64 runs (160 atoms): 2,167 to 4,503 s each on 4 vCPUs (AMD EPYC, Intel Xeon).", "r²SCAN relaxation, 128 runs (160 atoms): 120 to 863 s each on 16 vCPUs (AMD EPYC, Intel Xeon).", "HSE06 single point, 4 runs (160 atoms): 440 to 1,287 s each on 16 vCPUs (AMD EPYC, Intel Xeon)."]}